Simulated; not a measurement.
{"formula": "Sr3Pd2In9", "space_group": "Immm", "property": "Bader charges", "method": {"name": "r²SCAN, with Bader's analysis of the density", "program": "our DFT code", "known_error": "In our tests on over 100 crystals, our DFT code's and VASP's mean charges of an element differed by 0.01 e in the median, and by about 0.3 e at most, in perchlorates, where our DFT code's match a calculation with all the electrons."}, "notes": ["Sites are numbered by element in the order of the structure's list, and are given only where an element's atoms differ by 0.05 e or more.", "A Bader charge is not an oxidation state: in a salt it's usually smaller, and in an alloy it also counts how the atoms share the space.", "Our own script averages the atoms' charges, and gives any maximum of the density on a bond between two like atoms of a non-metal or metalloid to those atoms.", "Electrons between the atoms, as in an electride, count as an atom's unless the density has a maximum there."], "structure": {"cell": {"a": 4.749, "b": 11.008, "c": 13.665}, "sites": [["Sr", "2a", 0, 0, 0], ["Sr", "4i", 0, 0, 0.3114], ["Pd", "4h", 0, 0.2054, 0.5], ["In", "2d", 0.5, 0, 0.5], ["In", "8l", 0, 0.2824, 0.1266], ["In", "8l", 0, 0.3649, 0.3407]], "relaxed_in": "r²SCAN", "starting_structure": "a calculated one from the Alexandria database"}, "values": {"mean_charges_e": {"Sr": 1.35, "Pd": -0.8, "In": -0.27}, "charges_of_unlike_sites_e": {"In1": -0.2, "In2": -0.2, "In3": -0.36}, "mean_basin_volumes_Å3": {"Sr": 20.2, "Pd": 24.4, "In": 27.5}}, "ground_state": {"method": "r²SCAN", "program": "our DFT code", "energy_above_hull_meV_per_atom": 46, "magnetic_order": "none"}, "run_times": {"this_property": ["Our DFT code, r²SCAN single point with Bader charges (14 atoms, 288 k-points): 12 s on 16 vCPUs (AMD EPYC)."]}}